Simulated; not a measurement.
{"formula": "C14H13AuCl2N4O2", "space_group": "P-1", "property": "orbital make-up of the electronic states", "method": {"name": "r²SCAN+rVV10, with Löwdin's projections of the states", "program": "our DFT code", "known_error": "In our tests on 61 crystals, our DFT code and VASP agreed within 0.05 eV on a centre and 1 point on a share nine times in ten, but another choice of orbitals often changes a share by 10 to 60% of itself, and typically moves a centre by 0.1 eV, or by 0.3 for an early metal's d and 0.7 for a metal's p."}, "notes": ["Our DFT code projects the states on free atoms' orbitals, made orthogonal by Löwdin's method, and our own script averages over energy, so counts and shares are approximate.", "A shell's centre is the mean energy of the middle 80% of its filled states, over all its element's atoms, and its marks are the means around their 10% and 90% points. Its count includes its share of the bonds, so a formally empty shell has one too.", "What a shell has below the lowest energy that is counted, as in the 2s bands of N, O and F, is left out, so its count can be short.", "Energies are from the valence-band top, and states are counted down to −12 eV. A shell may have gaps between its marks, so its centre is a mean and needn't be a level. Weight in a distant band can pull a mark far out, and the centre too.", "The shares of the highest filled and the lowest empty state are means over any states that are degenerate with them. Those within 0.3 eV can differ, since a flatter band nearby can outweigh that state.", "The rest of the states lies in shells that aren't named, such as most elements' outer s, or in no orbital, as between the atoms. Most metals' empty p shells aren't projected on, so their neighbours' counts and shares take in part of that weight.", "These states are calculated without spin–orbit coupling, which would split Au 5d."], "caution": "The crystal's structure or ground state is in some doubt; see the notes after the results.", "values": {"filled_shells": {"Au 5d": {"electrons_per_atom": 8.9, "centre_eV": -4.34, "lower_mark_eV": -6.9, "upper_mark_eV": -1.9}, "C 2p": {"electrons_per_atom": 2.7, "centre_eV": -5.05, "lower_mark_eV": -9.5, "upper_mark_eV": -1.4}, "O 2p": {"electrons_per_atom": 4.7, "centre_eV": -2.62, "lower_mark_eV": -6.1, "upper_mark_eV": -0.2}, "N 2p": {"electrons_per_atom": 3.6, "centre_eV": -4.63, "lower_mark_eV": -9.5, "upper_mark_eV": -0.5}, "H 1s": {"electrons_per_atom": 0.7, "centre_eV": -5.69, "lower_mark_eV": -9.8, "upper_mark_eV": -2.7}, "Cl 3p": {"electrons_per_atom": 5.5, "centre_eV": -2.19, "lower_mark_eV": -4.8, "upper_mark_eV": -1.1}}, "shares_within_0.3_eV_of_the_valence_band_top_percent": {"O 2p": 41, "N 2p": 32, "C 2p": 14, "H 1s": 3, "Cl 3p": 2, "Au 5d": 2, "the rest": 5}, "shares_within_0.3_eV_of_the_conduction_band_bottom_percent": {"Au 5d": 33, "Cl 3p": 27, "N 2p": 22, "C 2p": 3, "O 2p": 2, "H 1s": 2, "the rest": 11}, "shares_of_the_highest_filled_state_percent": {"N 2p": 42, "O 2p": 22, "C 2p": 22, "H 1s": 4, "Cl 3p": 4, "Au 5d": 3, "the rest": 3}, "shares_of_the_lowest_empty_state_percent": {"Au 5d": 33, "Cl 3p": 27, "N 2p": 21, "C 2p": 3, "H 1s": 2, "O 2p": 2, "the rest": 11}}, "structure": {"cell": {"a": 7.151, "b": 10.039, "c": 10.644, "alpha": 87.58, "beta": 82.46, "gamma": 76.61}, "sites": [["Au", "2i", 0.2169, 0.0322, 0.0539], ["C", "2i", 0.018, 0.4035, 0.243], ["C", "2i", 0.0223, 0.1536, 0.2877], ["C", "2i", 0.0727, 0.2683, 0.2063], ["C", "2i", 0.0875, 0.9043, 0.3063], ["C", "2i", 0.091, 0.5005, 0.1667], ["C", "2i", 0.2173, 0.4593, 0.0579], ["C", "2i", 0.2323, 0.3313, 0.5351], ["C", "2i", 0.2608, 0.3231, 0.0227], ["C", "2i", 0.2893, 0.8305, 0.3362], ["C", "2i", 0.3338, 0.2054, 0.4856], ["C", "2i", 0.3894, 0.4478, 0.383], ["C", "2i", 0.412, 0.5824, 0.3235], ["C", "2i", 0.4708, 0.2036, 0.3802], ["C", "2i", 0.5007, 0.6728, 0.6726], ["O", "2i", 0.0706, 0.8257, 0.6063], ["O", "2i", 0.4733, 0.4134, 0.773], ["N", "2i", 0.0974, 0.0294, 0.2357], ["N", "2i", 0.1867, 0.2322, 0.0963], ["N", "2i", 0.2585, 0.4505, 0.4857], ["N", "2i", 0.2946, 0.6929, 0.382], ["H", "2i", 0.01, 0.0689, 0.6062], ["H", "2i", 0.0768, 0.571, 0.6688], ["H", "2i", 0.0287, 0.8386, 0.2505], ["H", "2i", 0.0519, 0.6077, 0.1921], ["H", "2i", 0.1247, 0.3359, 0.6178], ["H", "2i", 0.2149, 0.6784, 0.4654], ["H", "2i", 0.2814, 0.5303, -0.003], ["H", "2i", 0.334, 0.8894, 0.4064], ["H", "2i", 0.3521, 0.288, 0.9358], ["H", "2i", 0.3053, 0.1116, 0.5296], ["H", "2i", 0.3929, 0.8233, 0.2509], ["H", "2i", 0.3974, 0.6681, 0.7557], ["H", "2i", 0.4456, 0.8918, 0.6614], ["Cl", "2i", 0.2366, 0.8059, 0.0164], ["Cl", "2i", 0.3344, 0.059, 0.8445]], "relaxed_in": "r²SCAN+rVV10", "starting_structure": "a measured one from the Crystallography Open Database"}, "ground_state": {"method": "r²SCAN+rVV10", "program": "our DFT code", "energy_above_hull_meV_per_atom": 269, "magnetic_order": "none"}, "notes_on_the_results": {"notes": ["The remaining notes are on the crystal's structure and ground state.", "Its volume ends 6% smaller than in the measured structure from which it began. The calculation leaves out thermal and zero-point expansion.", "In our tests on crystals of molecules, so narrow a gap in r²SCAN+rVV10 was typically 25 to 40% narrower than HSE06's."]}, "run_times": {"this_property": ["Our DFT code, r²SCAN+rVV10 single point with density of states (72 atoms, 36 k-points, 288-point k-mesh for the density of states): 6.3 min on 16 vCPUs (Intel Xeon)."]}}